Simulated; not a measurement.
{"formula": "La4PSe3", "space_group": "Cmmm", "property": "relaxed structure and formation energy", "method": {"name": "r²SCAN+rVV10", "program": "dft", "known_error": "On compounds with a large volume per atom in our tests, it missed measured formation enthalpies by 0.06 eV per atom and volumes by 1.7% on average. Its competing phases and elements may have used any of our builds. Put on one zero, their energies agreed within 0.13 meV per atom in nine of ten, but about one magnetic run in fifty ended in another state."}, "notes": ["A learned potential took the relaxation's first steps, and DFT finished it. No distortion of lower symmetry was looked for, except any that an order of spins or orbitals brings, so the crystal may be unstable against one.", "The hull is built from a list of measured and predicted phases of these elements, in the same method. Most of those were relaxed by a learned potential and then loosely by DFT, which in a few left the potential's cell as it was.", "The states at the Fermi level are averaged over about 0.1 eV.", "A label such as La1 counts that element's sites, in the structure's order.", "The formation energy is relative to double hcp La, black P (measured enthalpies usually start from red P or else from white P, which lies higher) and trigonal Se.", "Our list of phases has no other structure of this formula, so none was compared."], "values": {"formation_energy_eV_per_atom": -2.21, "energy_above_hull_meV_per_atom": 2, "cohesive_energy_eV_per_atom": 5.78, "band_gap_eV": 0.0, "states_at_fermi_level_per_eV_per_atom": 0.47, "unenhanced_sommerfeld_coefficient_mJ_per_K2_per_mol_of_atoms": 1.11, "density_g_per_cm3": 6.1, "volume_Å3_per_atom": 28.02, "magnetic_order": "none", "dimensions_of_bonding": 3, "is_polar": false, "nearest_neighbours_Å": {"La–P": 2.94, "La–Se": 3.04}, "neighbours": {"La1": "2 P at 2.95 Å and 4 Se (2 at 3.04 and 2 at 3.12 Å) [LaP₂Se₄ octahedron, angles 87 to 93°]", "La2": "1 P at 2.94 Å and 5 Se (4 at 3.04 and 1 at 3.14 Å) [LaPSe₅ octahedron]", "P": "6 La (2 at 2.94 and 4 at 2.95 Å)", "Se1": "6 La (4 at 3.12 and 2 at 3.14 Å)", "Se2": "6 La at 3.04 Å"}, "lowest_mixture_of_other_formulas": [{"formula": "La6PSe5", "space_group": "C2/m", "share_of_atoms": 0.5, "formation_energy_eV_per_atom": -2.236, "structure_is_from": "Alexandria"}, {"formula": "La3PSe2", "space_group": "C2/m", "share_of_atoms": 0.5, "formation_energy_eV_per_atom": -2.187, "structure_is_by_analogy": true}], "energy_above_that_mixture_meV_per_atom": 2}, "structure": {"cell": {"a": 8.618, "b": 12.162, "c": 4.277}, "sites": [["La", "4g", 0.2636, 0, 0], ["La", "4j", 0, 0.2581, 0.5], ["P", "2c", 0.5, 0, 0.5], ["Se", "2d", 0, 0, 0.5], ["Se", "4e", 0.25, 0.25, 0]], "relaxed_in": "r²SCAN+rVV10", "before_relaxation": {"source": "a calculated one from the Open Quantum Materials Database", "space_group": "Cmmm", "cell": {"a": 8.648, "b": 12.172, "c": 4.284}, "sites": [["La", "4g", 0.2639, 0, 0], ["La", "4j", 0, 0.2579, 0.5], ["P", "2c", 0.5, 0, 0.5], ["Se", "2d", 0, 0, 0.5], ["Se", "4e", 0.25, 0.25, 0]]}}, "notes_on_the_results": {"notes": ["Through its 2 P and 4 Se, La1 shares edges with 12 La, and corners with 6 La (La–P/Se–La 180°). Through its 1 P and 5 Se, La2 shares edges with 12 La, and corners with 6 La (La–P/Se–La 180°).", "The relaxed crystal is itself among the listed phases, one from OQMD.", "No lower state came from starting with parallel or opposed spins."]}, "run_times": {"relaxation_and_ground_state": ["The learned potential PET-MAD, first guess at the structure, which DFT may not use (8 atoms): 14 s on 4 vCPUs (AMD EPYC).", "r²SCAN+rVV10 single point, 7 runs (8 atoms): from 11 s (128 k-points, light settings) to 29 s (384 k-points) on 4 vCPUs (AMD EPYC), summing to 2.2 min.", "r²SCAN+rVV10 single point, 4 runs (spin-polarised, light settings): from 11 s (16 atoms, 64 k-points) to 14 s (8 atoms, 128 k-points) on 16 vCPUs (AMD EPYC), summing to 50 s.", "r²SCAN+rVV10 relaxation (8 atoms, 180 k-points, 4 steps): 12 s on 16 vCPUs (AMD EPYC).", "r²SCAN+rVV10 single point with band energies (8 atoms, 224 k-points, bands at 168 k-points): 14 s on 16 vCPUs (AMD EPYC).", "Together these used 30 vCPU-minutes."]}}